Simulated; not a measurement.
{"formula": "La4N2Se3", "space_group": "C2/c", "property": "point defect", "of": {"defect": "Dy on La's site", "site": ["La", "8f", 0.1647, 0.422, 0.5741]}, "method": {"name": "HSE06 supercell at one k-point, with the atoms held where r²SCAN+rVV10 left them after a search in PBEsol, and corrected for its size, with the 4f electrons of Dy held in the core, as many as Dy³⁺ has", "program": "VASP 6.6.1, with our DFT code for the band gap and the permittivities, and pydefect 0.10.1 for the correction", "known_error": "This sort of defect wasn't checked systematically, but donors' levels deeper than 0.1 eV were 0.3 eV from measured ones on average, and anion vacancies' 0.5 eV; any level at which the 4f shell of Dy gains or loses an electron is missing, and so is any charge that needs one."}, "notes": ["Charges from +4 to −2 were calculated, in a supercell of 54 atoms whose images lie 10.3 Å apart. There, at one mean-value k-point, away from Γ, VASP relaxed 24 defect structures with PBEsol, and then, with r²SCAN+rVV10, the best at each charge that the defect held. A relaxation stops, often at its first step in the second functional, once it is predicted to gain under 4 meV more in the first or 8 meV in the second, and that gain is counted. One that runs out of steps may have up to 50 meV left. The size correction (after Kumagai and Oba) uses a static permittivity of 15 to 23 by axis. Of two sites it is on the one that is lowest at a charge of 0, by 0.41 eV in PBEsol. Its other charges were started only there, and on another site its levels may differ.", "VASP then ran HSE06 on six of the defect's structures and on the perfect cell, with the atoms held. Those are the states that were stable in r²SCAN or might become so, and the hybrid hasn't tested any other charge. The valence-band top is the perfect cell's highest level, moved by r²SCAN's step from its k-point to the true top, and the gap of 2.4 eV is HSE06's by our DFT code.", "An electron that might trap itself beside it wasn't sought. This Dy has no valence electron left to give once the defect's charge is 0, so at +4 the further holes are on the host's atoms. Only the nearest neighbours are listed, so longer bonds may be left out.", "The remaining notes are on the crystal's structure and ground state.", "The gap in r²SCAN+rVV10 is typically 20 to 30% too narrow, by our tests."], "caution": "Some of these results are doubtful; see the notes after them.", "values": {"host_band_gap_eV": 2.39, "stable_charges": [4, 0], "further_charges_may_be_stable": true, "transition_levels": [{"charges": "+4/0", "above_valence_band_eV": 0.58, "below_conduction_band_eV": 1.81}]}, "structure": {"cell": {"a": 13.347, "b": 10.342, "c": 6.57, "beta": 89.96}, "sites": [["La", "8f", 0.1255, 0.1816, 0.0295], ["La", "8f", 0.1647, 0.422, 0.5741], ["N", "8f", 0.2058, 0.3745, 0.9164], ["Se", "4e", 0, 0.4031, 0.25], ["Se", "8f", 0.1162, 0.1308, 0.5356]], "relaxed_in": "r²SCAN+rVV10", "starting_structure": "a calculated one from the Materials Project"}, "ground_state": {"method": "r²SCAN+rVV10", "program": "our DFT code", "energy_above_hull_meV_per_atom": 0, "magnetic_order": "none"}, "notes_on_the_results": {"notes": ["As the Fermi level rises through the gap, the defect's charge goes from +4 to 0. (+4/0) lies 0.58 eV above the valence-band top and 1.81 eV below the conduction-band bottom. It takes more than one electron at once (negative U), and there the charge +3 lies 0.05 eV higher, +2 lies 0.57 eV higher and +1 lies 0.47 eV higher. No negative state was found to be stable in the gap.", "Counting from the valence-band top, the study from r²SCAN+rVV10's energies, in the same gap, has (+4/0) at 0.46 eV.", "At a charge of 0, it has 2 N at 2.26 to 2.30 Å and 4 Se at 2.96 to 3.02 Å, where La had 2 N at 2.37 to 2.41 Å and 4 Se at 3.06 to 3.09 Å. At a charge of +4, it has 1 N at 2.16 Å and 4 Se at 2.82 to 3.06 Å, where La had 2 N at 2.37 to 2.41 Å and 4 Se at 3.06 to 3.09 Å (of which 1 N is now 3.52 Å away), and lies 0.3 Å off the site, and 2 N atoms have moved 0.8 to 1.0 Å off their sites, and two N have formed a bond of 1.26 Å.", "At a charge of +4, HSE06 leaves a force of 1.6 eV/Å, net of any in the perfect cell, on an atom, so that state might gain up to some tenths of an eV by relaxing.", "The 4f electrons of Dy are held in the core, so any band edge, level or trapping that they would bring is left out. Much of the conduction-band bottom lies on La, whose 4f levels r²SCAN+rVV10 misplaces, so the defect's levels are less sure than usual.", "In the study in r²SCAN, but for the move of the valence-band top to HSE06's, the last hole at a charge of +4 is bound hardly more deeply, if at all, than one that traps itself in the perfect crystal, which gains perhaps 0.17 eV with its self-interaction avoided. So it may belong or pass to the host, and that charge may not be stable.", "Another form of this crystal is 2 meV per atom lower, so this one may be unstable to a distortion that this supercell can't hold."]}, "run_times": {"this_property": ["Our DFT code, r²SCAN single point (18 atoms, 24 k-points): 17 s on 4 vCPUs (AMD EPYC).", "Our DFT code, r²SCAN single point (18 atoms, 90 k-points): 15 s on 16 vCPUs (AMD EPYC).", "Our DFT code, r²SCAN single point with band energies, 3 runs (18 atoms, 24 k-points): from 12 s (bands at 63 k-points) to 19 s (bands at 66 k-points) on 16 vCPUs, summing to 46 s.", "Our DFT code, r²SCAN single point with band energies (18 atoms, 24 k-points, bands at 15 k-points): 21 s on 4 vCPUs (AMD EPYC).", "Our DFT code, HSE06 single point with band energies (18 atoms, 36 k-points, bands at 5 k-points): 4.5 min on 32 vCPUs (AMD EPYC).", "Our DFT code, r²SCAN single point with band energies (18 atoms, 50 k-points, bands at 4 k-points): 31 s on 4 vCPUs (AMD EPYC).", "Our DFT code, r²SCAN DFPT Γ-point phonons, permittivity and Born charges with their ground state (18 atoms, 32 k-points, further k-points of its own for the field's response): 83 s on 16 vCPUs (AMD EPYC).", "pydefect, finite-size charge corrections, 34 runs: 2 to 4 s each on 4 vCPUs (AMD EPYC), summing to 91 s.", "Its runs, timed or not, include those on the perfect crystal, and the semilocal search for the defect's structures."]}}